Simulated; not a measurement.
{"formula": "Ag3In2(PO4)3", "space_group": "C2/c", "property": "electric field gradients and quadrupole couplings", "method": {"name": "r²SCAN", "program": "dft", "known_error": "In our tests on 74 crystals, 83 quadrupole couplings of various elements lay typically 10% from the measured ones, and within 25% four times in five, though small ones can be far off."}, "notes": ["The gradients are for atoms at rest. Vzz is the tensor's principal value of largest size. A coupling is the size of eQVzz/h, for the isotope's tabulated quadrupole moment Q (Stone, IAEA, INDC(NDS)-0833, 2021). A site's number counts its element's sites in the structure's order.", "Spin–orbit coupling is left out, which can move the gradients at and beside In. In our tests it moved some heavy elements' by next to nothing, and Bi's in Bi₂Se₃ by over half.", "The remaining notes are on the crystal's structure and ground state.", "r²SCAN puts Cu's and Ag's filled d levels too high, so such a compound's gap is typically 0.8 to 1.5 eV too narrow, and can close."], "caution": "Some of these results are doubtful; see the notes after them.", "values": {"sites": {"Ag1": {"Vzz_1e21_V_per_m2": 7.57, "asymmetry": 0.64}, "Ag2": {"Vzz_1e21_V_per_m2": 1.92, "asymmetry": 0.1}, "Ag3": {"Vzz_1e21_V_per_m2": 5.36, "asymmetry": 0.76}, "In": {"Vzz_1e21_V_per_m2": -6.44, "asymmetry": 0.5, "Vzz_axis": "at 25° to its shortest bond (to O)", "isotope": "115In", "quadrupole_coupling_size_MHz": 120, "highest_NQR_line_MHz": 19.6}, "P1": {"Vzz_1e21_V_per_m2": -0.52, "asymmetry": 0.64}, "P2": {"Vzz_1e21_V_per_m2": -2.13, "asymmetry": 0.49}, "O1": {"Vzz_1e21_V_per_m2": 9.43, "asymmetry": 0.22, "isotope": "17O", "quadrupole_coupling_size_MHz": 5.84, "highest_NQR_line_MHz": 1.73}, "O2": {"Vzz_1e21_V_per_m2": 10.6, "asymmetry": 0.47, "isotope": "17O", "quadrupole_coupling_size_MHz": 6.54, "highest_NQR_line_MHz": 1.89}, "O3": {"Vzz_1e21_V_per_m2": 8.17, "asymmetry": 0.03, "isotope": "17O", "quadrupole_coupling_size_MHz": 5.05, "highest_NQR_line_MHz": 1.52}, "O4": {"Vzz_1e21_V_per_m2": 8.51, "asymmetry": 0.63, "isotope": "17O", "quadrupole_coupling_size_MHz": 5.27, "highest_NQR_line_MHz": 1.48}, "O5": {"Vzz_1e21_V_per_m2": 9.3, "asymmetry": 0.65, "isotope": "17O", "quadrupole_coupling_size_MHz": 5.76, "highest_NQR_line_MHz": 1.62}, "O6": {"Vzz_1e21_V_per_m2": 10.1, "asymmetry": 0.81, "isotope": "17O", "quadrupole_coupling_size_MHz": 6.23, "highest_NQR_line_MHz": 1.7}}}, "structure": {"cell": {"a": 12.635, "b": 12.875, "c": 6.621, "beta": 113.61}, "sites": [["Ag", "4a", 0, 0, 0], ["Ag", "4e", 0, 0.2188, 0.25], ["Ag", "4e", 0, 0.4976, 0.25], ["In", "8f", 0.2276, 0.3439, 0.1533], ["P", "4e", 0, 0.7695, 0.25], ["P", "8f", 0.2401, 0.3986, 0.6371], ["O", "8f", 0.0522, 0.3009, 0.9555], ["O", "8f", 0.0904, 0.1583, 0.7203], ["O", "8f", 0.1386, 0.0727, 0.3344], ["O", "8f", 0.1684, 0.4984, 0.6298], ["O", "8f", 0.1758, 0.3383, 0.4205], ["O", "8f", 0.241, 0.329, 0.8307]], "relaxed_in": "r²SCAN", "starting_structure": "a calculated one from the Materials Project"}, "ground_state": {"method": "r²SCAN", "program": "dft", "energy_above_hull_meV_per_atom": 0, "magnetic_order": "none"}, "notes_on_the_results": {"notes": ["By Löwdin's projections, In's p orbital along the axis of Vzz holds 0.41 electrons, and the two across it 0.37 each on average. These counts move charge from anions to cations, so they compare only between sites with like neighbours, and to about 0.03 electron. In our tests an imbalance of under 0.2 electron followed the gradient poorly.", "Where the asymmetry is near 1, Vzz's sign and axis say little."]}, "run_times": {"this_property": ["r²SCAN single point with electric field gradients (40 atoms, 90 k-points): 17 s on 16 vCPUs (Intel Xeon).", "r²SCAN single point (40 atoms, 90 k-points): 20 s on 16 vCPUs (AMD EPYC).", "Together these used 9.9 vCPU-minutes."]}}